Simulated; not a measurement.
{"formula": "Ca2Ni2Ge3", "space_group": "Cmcm", "property": "Bader charges", "method": {"name": "r²SCAN, with Bader's analysis of the density", "program": "our DFT code", "known_error": "In our tests on over 100 crystals, our DFT code's and VASP's mean charges of an element differed by 0.01 e in the median, and by about 0.3 e at most, in perchlorates, where our DFT code's match a calculation with all the electrons."}, "notes": ["Sites are numbered by element in the order of the structure's list, and are given only where an element's atoms differ by 0.05 e or more.", "A Bader charge is not an oxidation state: in a salt it's usually smaller, and in an alloy it also counts how the atoms share the space.", "Our own script averages the atoms' charges, and gives any maximum of the density on a bond between two like atoms of a non-metal or metalloid to those atoms.", "Electrons between the atoms, as in an electride, count as an atom's unless the density has a maximum there."], "values": {"mean_charges_e": {"Ca": 1.34, "Ni": -0.29, "Ge": -0.7}, "charges_of_unlike_sites_e": {"Ca1": 1.37, "Ca2": 1.32, "Ge1": -0.49, "Ge2": -0.81}, "mean_basin_volumes_Å3": {"Ca": 12.9, "Ni": 15.4, "Ge": 22.8}}, "structure": {"cell": {"a": 4.194, "b": 17.524, "c": 6.811}, "sites": [["Ca", "4c", 0, 0.0579, 0.25], ["Ca", "4c", 0, 0.8411, 0.25], ["Ni", "8f", 0, 0.3041, 0.5582], ["Ge", "4c", 0, 0.2273, 0.25], ["Ge", "8f", 0, 0.4348, 0.0677]], "relaxed_in": "r²SCAN", "starting_structure": "a calculated one from the Alexandria database"}, "ground_state": {"method": "r²SCAN", "program": "our DFT code", "energy_above_hull_meV_per_atom": 100, "magnetic_order": "none"}, "run_times": {"this_property": ["Our DFT code, r²SCAN single point with Bader charges (14 atoms, 360 k-points): 28 s on 16 vCPUs (Intel Xeon)."]}}